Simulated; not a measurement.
{"formula": "ZrNi9Zn2", "space_group": "P4/mmm", "property": "optical response and colour of a metal", "method": {"name": "r²SCAN", "program": "dft", "known_error": "In our tests on 21 metals, its reflectance near 633 nm missed the measured one by 4 percentage points in the median, but by 19 to 28 in copper, TiN and AuAl₂, and in an earlier test by 38 in VN."}, "notes": ["The spectrum is that of independent particles, without local fields or spin–orbit coupling. The free electrons' damping isn't calculated, but taken as 0.1 eV. The transitions between bands are smeared by 0.1 eV, and their lifetimes, which would smooth peaks and dips, are left out.", "A reflectance is a flat surface's at normal incidence, and the colour is that of its mirror reflection in daylight. They and ε are means over polarisations. The film is free-standing and has that mean ε, and the sunlight is AM1.5G. The sphere is far smaller than the wavelength, and a value for a range is a mean over photon energy.", "These are the figures of the magnetic order that is given, and can change much with that order. The plasma energy and colour can be far off if the moments are false.", "The lowest plasmon is taken as the first energy at which ε₁ rises through zero with an ε₂ under 2, or under 5 if that zero is sharp. The strongest peak of energy loss can lie far higher. Over 8 eV ε₁ often grazes zero, so the plasmon can be many eV wide, and another zero could have counted. Its energy hasn't been tested against measurement.", "The remaining notes are on the crystal's structure and ground state.", "r²SCAN can give a metal moments that are too large, or that the real one lacks, and can choose the wrong order."], "caution": "The crystal's structure or ground state is in some doubt; see the notes after the results.", "structure": {"cell": {"a": 3.63, "c": 10.586}, "sites": [["Zr", "1a", 0, 0, 0], ["Ni", "1c", 0.5, 0.5, 0], ["Ni", "2e", 0, 0.5, 0.5], ["Ni", "2h", 0.5, 0.5, 0.3382], ["Ni", "4i", 0, 0.5, 0.1797], ["Zn", "2g", 0, 0, 0.3409]], "relaxed_in": "r²SCAN", "starting_structure": "a calculated one from the Alexandria database"}, "values": {"unscreened_plasma_energy_of_free_electrons_eV": 3.45, "least_unscreened_plasma_energy_over_polarisations_eV": 2.47, "polarisation_of_plasmon_and_onset": "across c", "lowest_plasmon_eV": 13.57, "interband_onset_eV": null, "reflectance_percent": {"450 nm": 54, "550 nm": 64, "633 nm": 68, "650 nm": 69}, "permittivity_at_633_nm": {"ε1": -13, "ε2": 26}, "interband_ε2": {"0.5 eV": 73, "0.75 eV": 54, "1 eV": 45, "1.25 eV": 42, "1.5 eV": 52, "2 eV": 24, "3 eV": 15, "5 eV": 6.9}, "plasmonic_quality_−ε1/ε2_at_633_nm": 0.5, "colour_CIELAB": {"L*": 84, "a*": 1, "b*": 9, "C*": 9}, "sunlight_absorbed_by_an_opaque_piece_percent": 36, "daylight_through_a_10_nm_film_percent": 21, "width_of_hyperbolic_range_eV": 0.0, "absorption_of_a_small_sphere_in_water_um2_per_um3": {"400 to 700 nm": 15, "700 to 1350 nm": 3.0}, "mean_interband_ε2_from_800_to_2500_nm": 51}, "ground_state": {"method": "r²SCAN", "program": "dft", "energy_above_hull_meV_per_atom": 35, "magnetic_order": "ferromagnetic", "kind_of_order_is_decided_in_this_method": false}, "notes_on_the_results": {"notes": ["The free electrons' plasma energy is 3.45 eV (3.8 across c and 2.5 along c). The plasmon is given for light polarised across c, where the crystal conducts best. That polarisation's ε₁ first rises through zero at 0.73 eV, but with an ε₂ of 48 that is too damped to count as a plasmon. The lowest zero that is sharp, or has little loss, is the plasmon at 13.57 eV.", "For light polarised across c, the ε₂ of the transitions between bands is already over 1 at 0.3 eV, the lowest energy that is looked at, so no onset is given. A clear window, in which it stays under 1 just above the plasmon, is looked for only where the plasmon lies under 5 eV.", "At 633 nm, depending on the polarisation, it reflects 67% across c and 70% along c, a contrast of 3 points.", "The absorption of a small sphere of it in water has no strong, clear peak between 0.5 and 5 eV, but rises to 77 μm² per μm³ by 5 eV. The sphere's plasmon needs ε₁ near −3.5 and a small ε₂.", "From 0.3 eV, the lowest energy that is looked at, to 1.01 eV, ε₁ is negative for one polarisation and positive for another. But to count as hyperbolic it has to be larger in size than ε₂ in both, and no such range is 0.05 eV wide. Within that stretch it comes nearest at 0.33 eV, where ε is −68 + 111i across c and 42 + 121i along c.", "The remaining notes are on the crystal's structure and ground state.", "The magnetic order is undecided, since the lowest states are too close to rank with confidence."]}, "run_times": {"this_property": ["r²SCAN single point with independent-particle optics (12 atoms, 784 k-points, 196-point k-mesh for the optics, 199 bands, k·p interpolation between the k-points, spin-polarised): 1.9 min on 16 vCPUs (Intel Xeon)."]}}